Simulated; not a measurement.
{"formula": "HgPu(PO4)2", "space_group": "C2/m", "property": "magnetic ground state among collinear orders", "method": {"name": "r²SCAN", "program": "dft", "known_error": "On compounds of Ce, Yb and the actinides in our tests, it told rightly whether a magnet has a net moment or is an antiferromagnet in 29 of 41, and gave moments to 30 of 43 that have no magnetic order."}, "notes": ["The moments are spins alone, and a site's is that within a sphere whose radius is about 0.4 of its atom's shortest bond.", "The values with spin–orbit coupling rest on a further run, with no atom moved and the spins started along c. All the others leave it out. A small change in an actinide's spin doesn't show that the coupling matters little.", "A partly filled 5f shell has several states in r²SCAN, and a calculation can end in one that is up to 0.1 eV per atom above the lowest, with another gap and another ranking of the magnetic orders.", "The moments on plutonium are the spins alone, without the orbital moment, which opposes the spin and is usually as large or larger. The real moments on plutonium, and their order, may be quite different, or they may vanish.", "r²SCAN puts the filled 5f levels of plutonium too high and the empty ones too low, so the real gap may be much wider than r²SCAN's, as it was by 1.5 to 2 eV in our tests of three dioxides.", "With spin–orbit coupling a gap in r²SCAN is usually too narrow, so it needn't be nearer the real one than the gap without."], "caution": "Some of these results are doubtful; see the notes after them.", "values": {"magnetic_order": "ferromagnetic", "kind_of_order_is_decided_in_this_method": false, "net_moment_μB_per_formula_unit": 4.0, "magnetisation_T": 0.25, "site_moments_μB": {"Pu": 3.55}, "with_spin_orbit": {"sizes_of_spin_moments_μB": {"Pu": 3.4}, "net_spin_moment_μB_per_formula_unit": 3.86}, "without_it_on_the_same_k_points": {"sizes_of_spin_moments_μB": {"Pu": 3.55}, "net_spin_moment_μB_per_formula_unit": 4.0}, "list_of_orders": [{"order": "spins opposed in none of the Pu–Pu pairs at 5.22 Å and all at 7.67 Å", "energy_meV_per_magnetic_atom": -0.1}, {"order": "parallel spins", "energy_meV_per_magnetic_atom": 0}, {"order": "spins opposed in half of the Pu–Pu pairs at 5.22 Å and all at 7.67 Å", "energy_meV_per_magnetic_atom": 0.2}, {"order": "spins opposed in half of the Pu–Pu pairs at 5.22 Å and none at 7.67 Å", "energy_meV_per_magnetic_atom": 0.2}, {"order": "spins opposed in all of the Pu–Pu pairs at 5.22 Å and all at 7.67 Å", "energy_meV_per_magnetic_atom": 0.8}]}, "structure": {"cell": {"a": 8.753, "b": 5.704, "c": 7.665, "beta": 100.92}, "sites": [["Hg", "2a", 0, 0, 0], ["Pu", "2c", 0, 0, 0.5], ["P", "4i", 0.328, 0, 0.2704], ["O", "4i", 0.2253, 0, 0.4119], ["O", "4i", 0.2323, 0, 0.0795], ["O", "8j", 0.0693, 0.2788, 0.7064]], "relaxed_in": "r²SCAN", "starting_structure": "a calculated one from the Alexandria database"}, "ground_state": {"method": "r²SCAN", "program": "dft", "energy_above_hull_meV_per_atom": 0}, "notes_on_the_results": {"notes": ["By their coarse meshes of k-points, the list's energies can be several meV off.", "The lowest orders that were compared lie within 1 meV per magnetic atom of each other, so in this method the crystal would order only below about 10 K, if at all, unless other pairs of spins couple more strongly.", "The magnetic order is undecided, since the lowest states are too close to rank with confidence. One of them has opposed spins and no net moment, and the values are for another.", "This is the lowest state found from six collinear starts. The list's distances and energies, per Pu, are from rougher runs with fewer k-points, on the structure relaxed from parallel spins. With the full k-points, and relaxed only where that promised a gain, the best other state lies within 0.1 meV per Pu of it. In the rougher runs, an opposed order at +0.2 meV per Pu has a gap in r²SCAN that is 0.32 eV wider than parallel spins'. The list leaves out further states, from +0.8 up.", "A run with spin–orbit coupling can settle in several states, so it was started both afresh and from the saved density of a run without the coupling. The start from the density gives the values with the coupling, since it ended 33 meV per Pu atom below the fresh start, which had a gap of 1.29 eV. These starts can't rule out a still lower state. Each run that read the density was on the DFT code, and its time includes a repeat of the run that saved it."]}}